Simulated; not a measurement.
{"material": "amorphous As₄₃Ga₂₁S₂₇Se₉", "family": "infrared chalcogenide glasses", "design": {"base": "As", "second": "S", "second_percent": 27, "third": "Ga", "third_percent": 21, "fourth": "Se", "fourth_percent": 9}, "nominal_atomic_percent": {"As": 43.0, "Ga": 21.0, "S": 27.0, "Se": 9.0}, "method": "One cell of this glass, which learned potentials quenched from the melt and DFT then relaxed. One cell's values scatter about the glass's. The melts were cooled under a load, which was chosen to bring six trial glasses near their measured densities. So fast a quench leaves more disorder than a real glass has, and the composition may really crystallise or unmix. VASP then calculated the cells in r²SCAN+rVV10 at one k-point, without spin. A cell counts as relaxed if no force is over 0.15 eV/Å. A learned potential proposes how the ions follow a strain or a field, and directions in which it slides are pinned. That can leave one cell's modulus a fifth too high. The moduli are Voigt's averages, an upper bound. Neighbours are counted within 0.4 Å of the sum of their covalent radii but not across four-membered rings, and their means are over the atoms. The mean bond length averages each kind of bond's median. The formation energy is from the elements' crystals and molecules, whose runs had their own cutoff and k-meshes, with no correction. The electrons' responses are plain r²SCAN's. The spectrum is of independent electrons on a finer mesh, with the empty bands raised by HSE06's shift. Tauc's line is fitted where α is 100,000 to 400,000 per cm. The index is at 1550 nm, from that spectrum alone. The index leaves out the defects' absorption, below the Tauc gap or under 0.25 eV in r²SCAN. A nearly gapless cell's index can be a fifth from the others'.", "check_against_measurements": {"summary": "Against measurements on chalcogenide films and glasses, this method's mean error, and its root-mean-square error in a change, were: density 3% low and 4% (32 cases, and 1 with no value); Young's modulus 14% low and 20% (32 cases); index 7% high and 11% (18 cases); dielectric constant κ 4% high and 24% (8 cases, and 2 with no value); Tauc gap 22% low and 29% (27 cases). Over amorphous materials of all sorts, they were 1% high and 2% for 50 bond lengths, and 1% high and 13% for 53 coordination numbers. Between like materials the Tauc gap did no better than predicting no change. There were too few cases to judge dielectric constant κ. No formation energy or thermal conductivity was compared.", "properties": {"density": {"bar": "met", "least_change_taken_as_resolved": "10%"}, "Young's modulus": {"bar": "missed, with an error in a change of 20%, against a bar of 13% and 44% for predicting no change", "least_change_taken_as_resolved": "22%"}, "refractive index": {"bar": "missed, with an error in a change of 11%, against a bar of 3.5% and 22% for predicting no change", "least_change_taken_as_resolved": "13%"}, "mean bond length": {"bar": "missed, with an error in a change of 2.7% among films, against a bar of 2% and 22% for predicting no change", "least_change_taken_as_resolved": "4%"}, "mean coordination number": {"bar": "missed, with an error in a change of 13% (15% among films), against a bar of 10% and 69% for predicting no change", "least_change_taken_as_resolved": "17%"}}, "failed": {"Tauc gap, between like materials": "an error in a change of 29%, against a bar of 9% and 24% for predicting no change"}}, "atoms_in_the_cell": {"As": 43, "Ga": 21, "S": 27, "Se": 9}, "density_g_per_cm3": 4.185, "youngs_modulus_gpa": 33.046, "mean_coordination": 3.04, "mean_bond_length_angstrom": 2.405, "formation_energy_ev_per_atom": -0.279, "bulk_modulus_gpa": 23.655, "shear_modulus_gpa": 13.039, "failures": [], "structure_from_the_learned_potential": {"cubic_cell_side_angstrom": 13.531, "positions_angstrom": {"As": [[11.473, 7.348, 4.573], [6.417, 7.879, 1.978], [6.76, 7.227, 4.379], [6.974, 11.33, 2.562], [10.701, 8.888, 6.297], [7.014, 9.738, 12.549], [9.892, 0.152, 3.73], [12.46, 8.12, 11.531], [2.492, 8.283, 7.538], [3.138, 11.326, 12.388], [2.5, 9.68, 5.448], [8.511, 11.721, 12.736], [3.375, 10.193, 2.203], [1.766, 12.77, 4.319], [7.247, 8.726, 7.712], [10.421, 13.259, 6.144], [8.43, 8.54, 0.695], [0.948, 11.388, 6.195], [8.482, 11.81, 6.358], [11.438, 6.41, 12.97], [3.99, 11.766, 4.049], [6.882, 0.217, 2.126], [2.384, 11.864, 8.178], [1.653, 8.788, 3.328], [9.168, 10.054, 4.789], [13.175, 10.226, 3.106], [2.026, 11.87, 0.983], [4.699, 1.629, 4.736], [3.448, 0.52, 7.628], [2.372, 1.264, 5.513], [13.348, 10.815, 0.726], [12.905, 6.946, 1.343], [8.166, 10.818, 8.609], [9.099, 10.848, 1.466], [6.839, 9.464, 5.389], [11.483, 8.554, 2.439], [0.516, 8.629, 13.355], [4.2, 10.1, 7.943], [5.543, 11.093, 0.511], [6.566, 13.227, 13.219], [9.173, 7.226, 7.288], [4.459, 0.326, 2.675], [5.572, 0.046, 6.462]], "Ga": [[9.764, 3.164, 1.416], [0.108, 1.144, 11.769], [6.972, 4.482, 12.167], [6.471, 5.406, 1.66], [9.193, 1.365, 7.519], [0.531, 4.885, 6.063], [10.618, 1.225, 11.552], [11.797, 12.93, 9.205], [6.043, 1.906, 9.949], [3.951, 6.564, 6.586], [3.889, 5.158, 3.69], [10.279, 9.828, 9.533], [2.954, 2.924, 11.586], [3.219, 5.702, 0.153], [3.345, 8.384, 11.133], [12.498, 2.795, 7.554], [12.828, 4.419, 12.817], [12.178, 1.246, 1.292], [10.698, 3.675, 5.09], [5.186, 5.754, 9.659], [3.519, 0.025, 11.463]], "S": [[0.016, 6.848, 5.013], [10.01, 1.104, 0.264], [3.073, 6.638, 9.761], [5.962, 4.272, 3.527], [6.898, 6.346, 10.984], [3.8, 7.842, 13.278], [12.054, 0.122, 3.24], [10.202, 3.431, 7.355], [13.107, 0.691, 7.914], [5.297, 13.326, 10.063], [8.47, 4.803, 0.567], [5.152, 4.375, 0.078], [12.889, 3.078, 5.15], [1.827, 1.279, 10.351], [12.018, 10.855, 8.485], [4.482, 7.355, 4.402], [4.39, 3.511, 9.869], [2.816, 4.666, 5.74], [7.715, 2.544, 11.32], [9.671, 0.364, 9.602], [0.657, 1.09, 0.386], [1.614, 4.708, 12.208], [12.168, 2.9, 11.152], [12.173, 12.971, 11.502], [9.278, 2.44, 3.673], [2.325, 5.151, 2.137], [3.895, 1.541, 13.072]], "Se": [[5.022, 9.825, 10.164], [1.538, 10.108, 11.088], [6.813, 1.958, 7.498], [0.128, 4.666, 8.366], [9.923, 5.671, 4.032], [12.125, 3.669, 1.611], [10.789, 9.818, 11.914], [10.186, 7.418, 9.393], [5.941, 5.63, 7.396]]}}, "structure_relaxed_by_dft": {"cubic_cell_side_angstrom": 13.544, "positions_angstrom": {"As": [[11.498, 7.461, 4.558], [6.546, 7.83, 2.145], [6.834, 7.082, 4.517], [7.165, 11.444, 2.772], [10.704, 8.925, 6.337], [6.876, 9.283, 12.77], [9.873, 0.199, 3.727], [12.5, 8.327, 11.6], [2.657, 8.092, 7.817], [3.084, 11.399, 12.341], [2.502, 9.744, 5.399], [8.05, 11.483, 12.628], [3.294, 10.493, 2.091], [1.723, 12.741, 4.259], [7.319, 8.673, 7.8], [10.429, 13.253, 6.132], [8.589, 8.449, 0.857], [0.918, 11.367, 6.213], [8.477, 11.797, 6.337], [11.507, 6.54, 13.022], [4.026, 11.827, 4.033], [6.708, 0.186, 1.858], [2.476, 11.765, 8.188], [1.768, 8.773, 3.266], [9.134, 10.011, 4.797], [13.291, 10.269, 3.163], [1.911, 12.185, 0.841], [4.6, 1.648, 4.76], [3.615, 0.411, 7.742], [2.352, 1.108, 5.561], [13.27, 10.968, 0.791], [12.989, 7.067, 1.37], [8.201, 10.829, 8.609], [9.061, 10.914, 1.324], [6.845, 9.346, 5.472], [11.527, 8.678, 2.416], [0.543, 8.83, 13.422], [4.312, 10.014, 7.952], [5.609, 10.531, 1.028], [5.942, 12.664, 13.301], [9.252, 7.198, 7.316], [4.372, 0.414, 2.669], [5.655, 0.067, 6.396]], "Ga": [[9.767, 3.156, 1.383], [0.113, 1.223, 11.729], [6.945, 4.429, 12.199], [6.48, 5.378, 1.691], [9.264, 1.372, 7.533], [0.532, 4.97, 6.007], [10.64, 1.245, 11.569], [11.836, 12.953, 9.232], [6.037, 1.981, 9.872], [3.988, 6.476, 6.545], [3.886, 5.103, 3.677], [10.297, 9.828, 9.564], [2.932, 2.99, 11.52], [3.167, 5.664, 0.161], [3.352, 8.515, 11.211], [12.543, 2.835, 7.534], [12.804, 4.498, 12.814], [12.188, 1.236, 1.265], [10.723, 3.74, 5.077], [5.267, 5.762, 9.613], [3.461, 0.071, 11.391]], "S": [[0.07, 6.986, 4.99], [9.994, 1.072, 0.26], [3.098, 6.783, 9.722], [5.942, 4.161, 3.515], [6.928, 6.31, 11.003], [3.781, 7.793, 13.301], [12.058, 0.127, 3.23], [10.241, 3.46, 7.35], [13.105, 0.698, 7.877], [5.192, 13.418, 9.881], [8.471, 4.808, 0.531], [5.127, 4.373, 0.109], [12.922, 3.128, 5.132], [1.799, 1.364, 10.261], [12.077, 10.859, 8.549], [4.527, 7.298, 4.407], [4.364, 3.587, 9.782], [2.815, 4.597, 5.725], [7.627, 2.446, 11.385], [9.696, 0.365, 9.632], [0.696, 1.173, 0.357], [1.593, 4.765, 12.164], [12.15, 2.966, 11.146], [12.233, 13.021, 11.538], [9.3, 2.477, 3.666], [2.275, 5.144, 2.156], [3.901, 1.608, 12.976]], "Se": [[5.096, 9.864, 10.234], [1.49, 10.143, 11.02], [6.89, 1.977, 7.447], [0.148, 4.738, 8.32], [10.017, 5.713, 3.934], [12.132, 3.671, 1.573], [10.713, 9.905, 11.98], [10.307, 7.404, 9.408], [6.017, 5.619, 7.371]]}}, "run_times": ["melt and quench on a learned NEP in LAMMPS, and an anneal on PET-MAD-S 1.6, 6 runs (100 atoms): 1,408 to 1,564 s each on 4 vCPUs (AMD EPYC).", "r²SCAN+rVV10 relaxation in VASP, 6 runs (100 atoms): 268 to 930 s each on 16 vCPUs (AMD EPYC, Intel Xeon).", "r²SCAN response to a field in VASP, 3 runs (100 atoms): 1,107 to 4,191 s each on 16 vCPUs (AMD EPYC, Intel Xeon).", "r²SCAN+rVV10 force constants in VASP, 3 runs (100 atoms): 432 to 1,183 s each on 16 vCPUs (AMD EPYC, Intel Xeon).", "r²SCAN+rVV10 elastic constants in VASP, 6 runs (100 atoms): 862 to 1,085 s each on 16 vCPUs (AMD EPYC).", "HSE06 levels in VASP, 4 runs (100 atoms): 109 to 199 s each on 16 vCPUs (AMD EPYC, Intel Xeon).", "r²SCAN optical spectrum in VASP, 4 runs (100 atoms): 579 to 621 s each on 16 vCPUs (AMD EPYC, Intel Xeon).", "r²SCAN response to a field in VASP, with no result: 136 s on 16 vCPUs (AMD EPYC)."]}